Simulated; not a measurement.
{"formula": "LiCr2TaO6", "space_group": "R3", "property": "relaxed structure and formation energy", "method": {"name": "r²SCAN+U (U = 1 eV on Cr)", "program": "dft", "known_error": "On oxides and halides with a U in our tests, it missed measured formation enthalpies by 0.03 eV per atom and volumes by 1% on average. Its competing phases and elements may have used any of our builds. Put on one zero, their energies agreed within 0.13 meV per atom in nine of ten, but about one magnetic run in fifty ended in another state."}, "notes": ["A learned potential took the relaxation's first steps, and DFT finished it. No distortion of lower symmetry was looked for, except any that an order of spins or orbitals brings, so the crystal may be unstable against one.", "The values with spin–orbit coupling rest on a further run, with no atom moved and the spins started along c. All the others leave it out.", "The hull is built from a list of measured and predicted phases of these elements, in the same method. Most of those were relaxed by a learned potential and then loosely by DFT, which in a few left the potential's cell as it was.", "The energies of the metals with a U, and of O₂, F₂ and Cl₂, each have a shift that is fitted to measured formation enthalpies.", "A label such as Cr1 counts that element's sites, in the structure's order.", "The formation energy is relative to bcc Li, Cr's fitted energy, bcc Ta and O₂'s fitted energy.", "Our list of phases has no other structure of this formula, so none was compared.", "Its gap is called direct or indirect in the zone of the magnetic cell, which is twice as large as the crystal's primitive cell and folds its bands.", "In our tests on oxides, the gap in r²SCAN with a U missed measured ones by 0.5 eV on average, and was about as often too wide as too narrow.", "r²SCAN+U can choose the wrong magnetic order, or give one to a crystal that really has none."], "caution": "Some of these results are doubtful; see the notes after them.", "values": {"formation_energy_eV_per_atom": -2.637, "energy_above_hull_meV_per_atom": 68, "band_gap_eV": 3.0, "gap_is_direct": false, "least_direct_gap_eV": 3.04, "density_g_per_cm3": 6.29, "volume_Å3_per_atom": 10.24, "magnetic_order": "antiferromagnetic", "kind_of_order_is_decided_in_this_method": false, "net_moment_μB_per_formula_unit": 0.0, "formation_energy_with_spin_orbit_eV_per_atom": -2.636, "band_gap_with_spin_orbit_eV": 2.98, "dimensions_of_bonding": 3, "is_polar": true, "nearest_neighbours_Å": {"Ta–O": 1.92, "Cr–O": 1.96, "Li–O": 2.01}, "neighbours": {"Li": "6 O (3 at 2.01 and 3 at 2.36 Å) [LiO₆ octahedron, uneven bonds, angles 72 to 110°]", "Cr1": "6 O (3 at 1.96 and 3 at 2.05 Å) [CrO₆ octahedron, angles 84 to 98°]", "Cr2": "6 O (3 at 1.99 and 3 at 2.01 Å) [CrO₆ octahedron, angles 81 to 95°]", "Ta": "6 O (3 at 1.92 and 3 at 2.07 Å) [TaO₆ octahedron, angles 77 to 105°]", "O1": "1 Ta at 1.92 Å, 2 Cr at 2.01 and 2.05 Å and 1 Li at 2.36 Å", "O2": "2 Cr at 1.96 and 1.99 Å, 1 Li at 2.01 Å and 1 Ta at 2.07 Å"}, "shortest_distances_of_other_pairs_Å": {"Cr–Ta": 2.76, "Li–Cr": 2.99, "Li–Ta": 3.6, "Cr–Cr": 3.71}, "lowest_mixture_of_other_formulas": [{"formula": "Cr2O3", "space_group": "R-3c", "share_of_atoms": 0.5, "formation_energy_eV_per_atom": -2.375, "structure_is_from": "the Materials Project"}, {"formula": "LiTaO3", "space_group": "R3c", "share_of_atoms": 0.5, "formation_energy_eV_per_atom": -3.035, "structure_is_from": "the Materials Project"}], "energy_above_that_mixture_meV_per_atom": 68}, "structure": {"cell": {"a": 5.07, "c": 13.797}, "sites": [["Li", "3a", 0, 0, 0], ["Cr", "3a", 0, 0, 0.2171], ["Cr", "3a", 0, 0, 0.7152], ["Ta", "3a", 0, 0, 0.5148], ["O", "9b", 0.0201, 0.3458, 0.792], ["O", "9b", 0.0538, 0.6925, 0.2859]], "relaxed_in": "r²SCAN+U (U = 1 eV on Cr)", "before_relaxation": {"source": "a calculated one from the Alexandria database", "space_group": "R3", "cell": {"a": 5.149, "c": 14.033}, "sites": [["Li", "3a", 0, 0, 0], ["Cr", "3a", 0, 0, 0.2178], ["Cr", "3a", 0, 0, 0.7163], ["Ta", "3a", 0, 0, 0.5157], ["O", "9b", 0.0178, 0.3469, 0.7925], ["O", "9b", 0.0533, 0.689, 0.2853]]}}, "notes_on_the_results": {"notes": ["Through its 6 O, Li shares a face with 1 Cr, edges with 3 Cr, and corners with 3 Cr and 6 Ta. Through its 6 O, Cr1 shares a face with 1 Li, edges with 3 Ta, and corners with 3 Li and 6 Cr (Cr–O–Cr 135 to 140°). Through its 6 O, Cr2 shares a face with 1 Ta, edges with 3 Li, and corners with 6 Cr (Cr–O–Cr 135 to 140°) and 3 Ta. Through its 6 O, Ta shares a face with 1 Cr, edges with 3 Cr, and corners with 6 Li and 3 Cr.", "The magnetic order is undecided, since the lowest states are too close to rank with confidence.", "The gap depends on the order: in r²SCAN+U and on the same k-points, another state, with a net moment of 6.0 μB per formula unit, has a gap that is 0.32 eV narrower.", "Occupations of the d shells' natural orbitals, out of 1 for each spin, with U = 1 eV on Cr: Cr1, majority 0.98 × 3, 0.30 × 2 and minority 0.24 × 2, 0.10 × 2, 0.09; Cr2, majority 0.98 × 2, 0.97, 0.30 × 2 and minority 0.24 × 2, 0.10, 0.08 × 2."]}, "run_times": {"relaxation_and_ground_state": ["The learned potential PET-OMat, first guess at the structure, which DFT may not use (10 atoms): 13 s on 4 vCPUs (AMD EPYC).", "r²SCAN+U single point, 8 runs: from 7 s (10 atoms, 98 k-points, light settings) to 19 s (20 atoms, 49 k-points, spin-polarised, light settings) on 4 vCPUs (Intel Xeon), summing to 1.8 min.", "r²SCAN+U single point, 9 runs (spin-polarised): from 6 s (20 atoms, 54 k-points, light settings) to 64 s (20 atoms, 256 k-points) on 16 vCPUs, summing to 3.0 min.", "r²SCAN+U relaxation, 3 runs (spin-polarised): from 13 s (10 atoms, 98 k-points, 9 steps) to 75 s (20 atoms, 256 k-points, 4 steps) on 16 vCPUs (Intel Xeon), summing to 1.7 min.", "r²SCAN+U single point with band energies, 2 runs (20 atoms, 256 k-points, spin-polarised): 17 s (bands at 22 k-points) and 20 s (bands at 46 k-points) on 16 vCPUs (Intel Xeon).", "r²SCAN+U single point with band energies (20 atoms, 32 k-points, bands at 9 k-points, spin-polarised): 19 s on 4 vCPUs (Intel Xeon).", "r²SCAN+U+SOC single point with band energies (20 atoms, 32 k-points, bands at 9 k-points): 18 s on 16 vCPUs (Intel Xeon).", "Together these used 99 vCPU-minutes."]}}